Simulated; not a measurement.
{"formula": "Zr5Sn3P", "space_group": "P6_3/mcm", "property": "Raman spectrum", "method": {"name": "harmonic modes at Γ, from force constants by perturbation theory in r²SCAN", "program": "The DFT code, with our own scripts for the modes and their symmetries", "known_error": "In our tests on 8 metals, half of 23 measured Raman lines were met within 2.1%, but three were 13 to 15% off."}, "notes": ["The lines' areas aren't calculated.", "The k-points can move a metal's low modes far: in our tests a denser mesh raised one by half in one metal, and made a large imaginary one real in another.", "The values leave out spin–orbit coupling."], "caution": "Some of these results are doubtful; see the notes after them.", "structure": {"cell": {"a": 8.602, "c": 5.95}, "sites": [["Zr", "4d", "1/3", "2/3", 0], ["Zr", "6g", 0.25, 0, 0.25], ["Sn", "6g", 0.6004, 0, 0.25], ["P", "2b", 0, 0, 0]], "relaxed_in": "r²SCAN", "starting_structure": "a calculated one from the Materials Project"}, "values": {"lines_allowed_by_symmetry": 10, "strongest_line_cm-1": null, "strongest_line_percent_of_area": null, "strongest_line_efficiency_1e-9_per_cm_per_sr": null, "total_efficiency_1e-9_per_cm_per_sr": null, "lines": [{"frequency_cm-1": 84, "symmetry": "E1g", "kinetic_energy_and_motion": "Sn 74%, Zr 26%"}, {"frequency_cm-1": 103, "symmetry": "E2g", "kinetic_energy_and_motion": "Sn 57%, Zr 43%"}, {"frequency_cm-1": 137, "symmetry": "E1g", "kinetic_energy_and_motion": "Zr 96%"}, {"frequency_cm-1": 138, "symmetry": "A1g", "kinetic_energy_and_motion": "Sn 80%, Zr 20%"}, {"frequency_cm-1": 140, "symmetry": "E2g", "kinetic_energy_and_motion": "Sn 55%, Zr 45%"}, {"frequency_cm-1": 167, "symmetry": "E2g", "kinetic_energy_and_motion": "Zr 96%"}, {"frequency_cm-1": 184, "symmetry": "E2g", "kinetic_energy_and_motion": "Zr 56%, Sn 44%"}, {"frequency_cm-1": 193, "symmetry": "E2g", "kinetic_energy_and_motion": "Zr 60%, Sn 40%"}, {"frequency_cm-1": 197, "symmetry": "E1g", "kinetic_energy_and_motion": "Zr 77%, Sn 23%"}, {"frequency_cm-1": 206, "symmetry": "A1g", "kinetic_energy_and_motion": "Zr 80%, Sn 20%"}], "optical_modes_by_where_symmetry_allows_them": {"Raman": "2A1g + 3E1g + 5E2g", "infrared": "3A2u + 5E1u", "neither Raman nor infrared": "3A2g + B1g + 4B1u + 2B2g + 2B2u + 4E2u"}}, "ground_state": {"method": "r²SCAN", "program": "dft", "energy_above_hull_meV_per_atom": 0, "magnetic_order": "none"}, "notes_on_the_results": {"notes": ["In r²SCAN the crystal has no gap, so any laser would be in resonance.", "A separate calculation of its harmonic spectrum, by frozen waves, found no imaginary mode at its own wavevectors."]}, "run_times": {"this_property": ["r²SCAN DFPT Γ-point phonons with their ground state (18 atoms, 324 k-points): 52 min on 16 vCPUs (Intel Xeon)."]}}